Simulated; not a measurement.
{"series": "Capture at the levels of La_Zr–Y_Zr in Hf₀.₅Zr₀.₅O₂ in hafnia's polar orthorhombic form, with Hf and Zr in alternate (001) planes", "what_changes": "the charge", "about": "These values are gathered from the members' own records, and the series may have further members that aren't given here. A pair of members is compared in the methods that have both. The methods disagree on it if two put it in opposite orders, each by more than any stated margin, and it's otherwise too close to tell if one is within that margin. Signs are counted likewise. A percentage is null where the mean size is within the margin. Agreement between methods doesn't show that they're right.", "quantities": [{"quantity": "the level above the valence band, in eV", "methods_and_checks": ["DFT, in supercells of 120 to 224 sites, with the screened hybrid HSE06, r²SCAN with 1/ε∞ of exact exchange (DD-r²SCAN), the middle-range hybrid HISS and plain r²SCAN. Each has its own band edges and its own curves, along the line between the two charges' minima. A small v is a vacancy. HSE06's levels passed their lab check, missing 55 measured ones, mostly in Si, Ge and GaN, by 0.13 eV on average (10% of the gap), while HISS's and r²SCAN's failed it. HSE06's differences within a host missed by 0.14 eV, nearly their own mean size, its only three in oxides were about 0.4 eV too shallow, and no gate oxide or silicon nitride was checked."], "members": [{"member": "(+2/+1)", "note": "Its own record has further notes. It's outside the gap in r²SCAN.", "HSE06": 0.47, "DD-r²SCAN": 0.82, "HISS": 0.88, "r²SCAN": -0.12}, {"member": "(0/-1)", "note": "-1 is never the stable charge. Its own record has further notes.", "HSE06": 1.36, "DD-r²SCAN": 1.55, "HISS": 1.94, "r²SCAN": 0.34}], "agreement": {"margin": 0.03, "all methods": {"on_each_pair's_order": {"disagree": 0}}, "DD-r²SCAN against HSE06": {"on_each_member's_sign": {"disagree": 0}, "on_each_pair's_order": {"disagree": 0}, "mean_difference": 0.27, "mean_absolute_difference_as_percent_of_the_mean_size": 29.5, "mean_absolute_difference_in_changes_between_members_as_percent_of_their_mean_size": 18.0}, "HISS against HSE06": {"on_each_member's_sign": {"disagree": 0}, "on_each_pair's_order": {"disagree": 0}, "mean_difference": 0.495, "mean_absolute_difference_as_percent_of_the_mean_size": 54.1, "mean_absolute_difference_in_changes_between_members_as_percent_of_their_mean_size": 19.1}, "r²SCAN against HSE06": {"on_each_pair's_order": {"disagree": 0}, "mean_difference": -0.805, "mean_absolute_difference_as_percent_of_the_mean_size": 88.0, "mean_absolute_difference_in_changes_between_members_as_percent_of_their_mean_size": 48.3}}}, {"quantity": "the mean of the two charges' relaxation energies, in eV", "methods_and_checks": ["DFT, in supercells of 120 to 224 sites, with the screened hybrid HSE06, r²SCAN with 1/ε∞ of exact exchange (DD-r²SCAN), the middle-range hybrid HISS and plain r²SCAN. Each has its own band edges and its own curves, along the line between the two charges' minima. A small v is a vacancy. These missed their lab check: 20 in HSE06, mostly in GaN, were too large by 0.17 eV on average (53% of their mean), as an offset and not a factor, though changes within a host were good to 28%."], "members": [{"member": "(+2/+1)", "note": "Its own record has further notes. HSE06's, DD-r²SCAN's and r²SCAN's rest on an extended curve.", "HSE06": 1.28, "DD-r²SCAN": 1.34, "HISS": 1.46}, {"member": "(0/-1)", "note": "-1 is never the stable charge. Its own record has further notes. r²SCAN's rests on an extended curve.", "HSE06": 3.15, "DD-r²SCAN": 3.24, "HISS": 3.73, "r²SCAN": 2.52}]}, {"quantity": "the classical barrier to capturing an electron, in eV, where the level is in the gap and the curves give one under 2.5", "methods_and_checks": ["DFT, in supercells of 120 to 224 sites, with the screened hybrid HSE06, r²SCAN with 1/ε∞ of exact exchange (DD-r²SCAN), the middle-range hybrid HISS and plain r²SCAN. Each has its own band edges and its own curves, along the line between the two charges' minima. A small v is a vacancy. These missed their lab check: half of 16 in HSE06 were 0.12 to 2.3 eV where the measured activation energy is under 0.09, so a high one doesn't show that the real capture is slow."], "members": [{"member": "(+2/+1)", "note": "Its own record has further notes. HSE06's, DD-r²SCAN's and HISS's rest on an extended curve."}, {"member": "(0/-1)", "note": "-1 is never the stable charge. Its own record has further notes. DD-r²SCAN's and r²SCAN's rest on an extended curve.", "HSE06": 0.0, "DD-r²SCAN": 0.02, "HISS": 0.0, "r²SCAN": 0.01}]}, {"quantity": "the classical barrier to capturing a hole, in eV, where the level is in the gap and the curves give one under 2.5", "methods_and_checks": ["DFT, in supercells of 120 to 224 sites, with the screened hybrid HSE06, r²SCAN with 1/ε∞ of exact exchange (DD-r²SCAN), the middle-range hybrid HISS and plain r²SCAN. Each has its own band edges and its own curves, along the line between the two charges' minima. A small v is a vacancy. These missed their lab check: half of 16 in HSE06 were 0.12 to 2.3 eV where the measured activation energy is under 0.09, so a high one doesn't show that the real capture is slow."], "members": [{"member": "(+2/+1)", "note": "Its own record has further notes. DD-r²SCAN's rests on an extended curve.", "DD-r²SCAN": 0.03, "HISS": 0.04}, {"member": "(0/-1)", "note": "-1 is never the stable charge. Its own record has further notes."}]}]}